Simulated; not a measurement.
{"formula": "Y2Zn3Al", "space_group": "Imm2", "property": "Bader charges", "method": {"name": "r²SCAN, with Bader's analysis of the density", "program": "our DFT code", "known_error": "In our tests on over 100 crystals, our DFT code's and VASP's mean charges of an element differed by 0.01 e in the median, and by about 0.3 e at most, in perchlorates, where our DFT code's match a calculation with all the electrons."}, "notes": ["Sites are numbered by element in the order of the structure's list, and are given only where an element's atoms differ by 0.05 e or more.", "A Bader charge is not an oxidation state: in a salt it's usually smaller, and in an alloy it also counts how the atoms share the space.", "Our own script averages the atoms' charges, and gives any maximum of the density on a bond between two like atoms of a non-metal or metalloid to those atoms.", "Electrons between the atoms, as in an electride, count as an atom's unless the density has a maximum there.", "The remaining notes are on the crystal's structure and ground state.", "The crystal lies 77 meV per atom above another structure of this formula, one built by analogy with a form of Ca₂Zn₃Ga, in space group Cm."], "values": {"mean_charges_e": {"Y": 1.63, "Zn": -1.17, "Al": 0.25}, "charges_of_unlike_sites_e": {"Zn1": -0.82, "Zn2": -1.5, "Zn3": -1.18}, "mean_basin_volumes_Å3": {"Y": 17.4, "Zn": 24.2, "Al": 18.4}}, "structure": {"cell": {"a": 3.86, "b": 4.281, "c": 15.223}, "sites": [["Y", "2a", 0, 0, 0], ["Y", "2b", 0, 0.5, 0.2558], ["Zn", "2a", 0, 0, 0.4255], ["Zn", "2a", 0, 0, 0.5866], ["Zn", "2b", 0, 0.5, 0.8322], ["Al", "2b", 0, 0.5, 0.6679]], "relaxed_in": "r²SCAN", "starting_structure": "a calculated one from the Alexandria database"}, "ground_state": {"method": "r²SCAN", "program": "our DFT code", "energy_above_hull_meV_per_atom": 77, "magnetic_order": "none"}, "run_times": {"this_property": ["Our DFT code, r²SCAN single point with Bader charges (6 atoms, 720 k-points): 38 s on 4 vCPUs (Intel Xeon)."]}}